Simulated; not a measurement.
{"formula": "Mg5Al2Sb6", "space_group": "Pbam", "property": "electric field gradients and quadrupole couplings", "method": {"name": "r²SCAN+rVV10", "program": "dft", "known_error": "In our tests on 74 crystals, 83 quadrupole couplings of various elements lay typically 10% from the measured ones, and within 25% four times in five, though small ones can be far off."}, "notes": ["The gradients are for atoms at rest. Vzz is the tensor's principal value of largest size. A coupling is the size of eQVzz/h, for the isotope's tabulated quadrupole moment Q (Stone, IAEA, INDC(NDS)-0833, 2021). A site's number counts its element's sites in the structure's order.", "Spin–orbit coupling is left out, which can move the gradients at and beside Sb. In our tests it moved some heavy elements' by next to nothing, and Bi's in Bi₂Se₃ by over half."], "caution": "Some of these results are doubtful; see the notes after them.", "values": {"sites": {"Mg1": {"Vzz_1e21_V_per_m2": -1.58, "asymmetry": 0.3, "isotope": "25Mg", "quadrupole_coupling_size_MHz": 7.58, "highest_NQR_line_MHz": 2.23}, "Mg2": {"Vzz_1e21_V_per_m2": 0.4, "asymmetry": 0.58, "isotope": "25Mg", "quadrupole_coupling_size_MHz": 1.95, "highest_NQR_line_MHz": 0.552}, "Mg3": {"Vzz_1e21_V_per_m2": 0.95, "asymmetry": 0.07, "isotope": "25Mg", "quadrupole_coupling_size_MHz": 4.55, "highest_NQR_line_MHz": 1.36}, "Al": {"Vzz_1e21_V_per_m2": 0.37, "asymmetry": 0.33, "isotope": "27Al", "quadrupole_coupling_size_MHz": 1.32, "highest_NQR_line_MHz": 0.387}, "Sb1": {"Vzz_1e21_V_per_m2": -6.36, "asymmetry": 0.81, "Vzz_axis": "at 88° to its shortest bond (to Al)", "isotope": "121Sb", "quadrupole_coupling_size_MHz": 83.5, "highest_NQR_line_MHz": 22.8}, "Sb2": {"Vzz_1e21_V_per_m2": 34.4, "asymmetry": 0.3, "Vzz_axis": "towards a neighbouring Sb", "isotope": "121Sb", "quadrupole_coupling_size_MHz": 451, "highest_NQR_line_MHz": 133}, "Sb3": {"Vzz_1e21_V_per_m2": 6.79, "asymmetry": 0.65, "Vzz_axis": "towards a neighbouring Al", "isotope": "121Sb", "quadrupole_coupling_size_MHz": 89.2, "highest_NQR_line_MHz": 25.0}}}, "structure": {"cell": {"a": 11.559, "b": 13.298, "c": 4.333}, "sites": [["Mg", "2a", 0, 0, 0], ["Mg", "4g", 0.1171, 0.2475, 0], ["Mg", "4g", 0.2118, 0.4822, 0], ["Al", "4h", 0.1359, 0.7011, 0.5], ["Sb", "4g", 0.1315, 0.8165, 0], ["Sb", "4h", 0.0619, 0.4072, 0.5], ["Sb", "4h", 0.1644, 0.0971, 0.5]], "relaxed_in": "r²SCAN+rVV10", "starting_structure": "a guess, made by putting other elements into another crystal's structure, and relaxing or resizing it with learned potentials"}, "ground_state": {"method": "r²SCAN+rVV10", "program": "dft", "energy_above_hull_meV_per_atom": 83, "magnetic_order": "none"}, "notes_on_the_results": {"notes": ["By Löwdin's projections, Sb1's p orbital along the axis of Vzz holds 1.61 electrons, and the two across it 1.34 each on average; Sb2's p orbital along the axis of Vzz holds 1.07 electrons, and the two across it 1.50 each on average; Sb3's p orbital along the axis of Vzz holds 1.36 electrons, and the two across it 1.58 each on average. These counts move charge from anions to cations, so they compare only between sites with like neighbours, and to about 0.03 electron. In our tests such counts followed large changes of a gradient, but not always those of about 10%.", "At Mg1, Mg2, Mg3 and Al, a coarser mesh of k-points may change the gradient by up to a quarter, or by 0.04 × 10²¹ V/m² where it is small.", "Where the asymmetry is near 1, Vzz's sign and axis say little."]}, "run_times": {"this_property": ["r²SCAN+rVV10 single point with electric field gradients, 2 runs (26 atoms): 35 s (162 k-points) and 37 s (84 k-points) on 16 vCPUs (Intel Xeon).", "r²SCAN+rVV10 single point (26 atoms, 144 k-points): 46 s on 16 vCPUs (Intel Xeon).", "Together these used 31 vCPU-minutes."]}}